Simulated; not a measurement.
{"material": "amorphous SiO₂/largely crystalline HfO₂ with an oxide layer of 75% Sn and 25% Ti", "family": "dipole layers between amorphous silica and largely crystalline hafnia", "design": {"dopant": "Ti", "codopant": "Sn", "share": 75}, "added_cations_1e14_per_cm2": {"Sn": 5.44, "Ti": 1.81}, "method": "Learned potentials made this structure. NEP89 quenched the two films, and PET-MAD relaxed them, and then, with every mass set to 25 u, melted the middle of the stack at 5000 K, held it at 3200 K for 4.5 ps, cooled it to 1400 K in 9 ps and then to 100 K, and relaxed it. r²SCAN at 500 eV (PAW, Γ point, dipole correction) then relaxed it for up to 12 steps, towards 0.12 eV/Å. Atoms tagged 0 stayed where the potentials put them, and those tagged 2 moved as one body. The undoped stacks' and crystalline oxides' values were calculated beforehand in the DFT code, with the same PAW files. A threshold shift is the vacuum step of a blank, which is the same stack with a layer of HfO₂, less this stack's.", "check_against_measurements": "This method missed its check: for six elements, differences between mean shifts were 0.32 V off, where 0.25 was allowed and predicting no change gives 0.44. That supports a large change's direction, and not its size. The other quantities are unchecked. No measured shift was compared for Sn. Measured with Ti alone, in other stacks: about +0.25 V for 1 nm of its oxide (Maeng et al., Applied Physics Letters 96, 082905, 2010).", "limits": "There is no silicon channel, gate metal or fixed charge, and the layer was put at the interface by hand. The potentials have no explicit long-range electrostatics. PET-MAD's energies favour large dipoles more than r²SCAN's do, so it probably exaggerates differences between layers. The slab's free faces can set its gap. The melt's height is fixed by an assumed volume for each oxide, which the added thickness mostly repeats.", "note": "This is one small glass. Its step scatters from glass to glass by 0.6 to 1.2 V, depending on the layer, so only the mean of many is a prediction. A state's shares are as the DFT code divides it among the atoms, and another division would give other shares.", "zero_of_the_shifts": "The blank only adds HfO₂ to HfO₂, which should shift nothing, yet its vacuum step lies 0.26 ± 0.05 V from that of the stack with no layer, for an unknown cause. So the zero of these shifts is unsure by about that much, and those from the blank were mostly more negative than the measured ones. This layer's mean shift is negative from the blank and positive from the stack with no layer, so the calculation doesn't show which way it moves a threshold.", "threshold_shift_of_all_cells_V": {"mean": -0.177, "standard_error": 0.064, "cells": 120, "mean_from_the_stack_with_no_layer": 0.059}, "r2SCAN": {"vacuum_step_hafnia_less_silica_eV": -1.426, "slab_gap_eV": 1.603, "highest_filled_state_shares": {"O": 0.95, "Si": 0.0, "Hf": 0.04, "Sn": 0.0, "Ti": 0.0}, "lowest_empty_state_shares": {"O": 0.53, "Si": 0.01, "Hf": 0.03, "Sn": 0.43, "Ti": 0.0}, "threshold_shift_V": -0.396, "largest_force_left_eV_per_angstrom": 0.062, "dopants": {"Sn": {"effective_coordination_number": 4.75, "oxygen_bond_angstrom": 2.019, "share_of_its_oxygens_on_Si": 0.52, "share_of_its_oxygens_on_Hf": 0.39}, "Ti": {"effective_coordination_number": 4.29, "oxygen_bond_angstrom": 1.895, "share_of_its_oxygens_on_Si": 0.11, "share_of_its_oxygens_on_Hf": 0.67}}, "Si_O_Si_bridges": 41, "oxygens_on_one_Si": 14, "O_O_bonds": 0}, "structure_from_the_learned_potentials": {"cell_angstrom": [10.5, 10.5, 29.0], "elements": "O O Si O O O O O O Si Si Si Si O O Si O Si O O O Si Si O O Si O O Si O O O O Si O Si Si O O Si O O O O O O O O Si O O O Si O O O O Si Si Si Si O Si Si O O O O O Si O O Hf O O Hf O Hf Hf O O O Hf Hf O O Hf O Hf O Hf O O O Hf O Hf O O O O O Hf O O O O O O O O O O O O O O O O Hf O O Hf Hf O O O Hf O O Hf Hf O O O Hf O O Hf Hf O Hf Hf Hf O O O O O O Sn Sn Sn O O O O Sn O O Sn Ti O O O O Ti Sn", "tags": "110010010100100011101110111010101001111001101001011001010110000100111010212121212121211122222212111112212222111211112111111211222211222212212122111111111111111111111111", "positions_angstrom": [[0.365, 2.384, 12.944], [4.216, 8.544, 9.84], [0.344, 5.976, 6.15], [9.718, 9.804, 5.339], [4.579, 3.18, 10.661], [4.152, 6.838, 7.837], [7.251, 0.693, 5.223], [1.379, 4.556, 11.752], [0.529, 8.757, 7.458], [6.035, 10.26, 15.4], [0.458, 9.596, 8.83], [3.5, 6.407, 6.41], [2.427, 5.753, 12.063], [6.832, 5.11, 6.7], [0.654, 3.058, 7.882], [5.507, 4.121, 6.569], [7.169, 10.001, 9.711], [8.254, 9.008, 10.465], [8.069, 5.829, 8.966], [6.113, 8.684, 7.843], [2.0, 9.888, 15.01], [5.638, 3.813, 9.629], [7.45, 5.901, 10.421], [4.323, 5.068, 5.953], [1.293, 6.294, 18.331], [6.343, 7.295, 14.847], [0.024, 8.147, 14.468], [5.189, 3.599, 8.077], [0.431, 2.124, 9.209], [5.562, 2.706, 5.697], [8.271, 4.724, 11.239], [8.28, 10.356, 7.426], [4.387, 9.935, 15.399], [6.818, 10.139, 8.11], [4.544, 0.043, 5.307], [3.047, 0.065, 16.136], [4.289, 3.484, 12.243], [2.677, 9.953, 17.572], [9.594, 9.069, 9.553], [5.759, 1.071, 5.86], [3.595, 9.379, 7.457], [2.476, 6.821, 10.85], [7.027, 2.994, 9.742], [9.48, 6.137, 7.08], [2.966, 2.601, 12.581], [8.721, 3.647, 7.43], [3.735, 7.748, 5.448], [1.665, 9.185, 9.889], [0.486, 8.895, 5.823], [1.482, 2.259, 10.434], [7.644, 7.483, 10.746], [1.92, 6.02, 6.628], [4.563, 8.34, 8.261], [8.066, 2.169, 12.047], [1.916, 9.595, 5.379], [5.919, 5.35, 10.19], [0.292, 7.362, 5.254], [2.841, 8.424, 10.754], [8.271, 3.114, 10.782], [8.717, 0.44, 5.955], [3.476, 9.358, 5.829], [0.119, 4.393, 5.672], [10.071, 3.192, 6.666], [1.502, 2.922, 11.938], [9.642, 1.796, 5.953], [0.574, 0.648, 8.454], [3.074, 8.953, 12.282], [3.106, 1.675, 16.286], [6.419, 0.241, 13.872], [8.234, 5.179, 7.567], [8.678, 9.553, 11.917], [5.866, 0.78, 7.456], [6.547, 5.998, 22.25], [7.923, 3.286, 17.773], [4.798, 7.112, 21.959], [4.822, 4.379, 19.631], [6.546, 4.626, 23.722], [8.252, 4.36, 19.63], [1.299, 3.335, 23.35], [8.131, 5.782, 18.182], [3.049, 4.626, 23.721], [8.373, 0.712, 18.178], [8.298, 8.585, 23.346], [6.52, 1.751, 18.334], [1.3, 9.84, 21.764], [1.159, 1.283, 18.492], [1.421, 4.554, 19.522], [10.008, 0.486, 20.169], [3.047, 5.998, 22.248], [3.047, 9.876, 23.722], [10.048, 0.752, 22.246], [10.048, 4.628, 23.723], [3.048, 2.185, 23.777], [6.548, 7.435, 23.775], [1.229, 9.906, 19.43], [1.299, 4.59, 21.766], [8.428, 4.872, 16.253], [6.538, 5.782, 20.126], [0.146, 1.282, 15.942], [3.003, 0.457, 20.148], [1.645, 4.289, 14.974], [8.296, 4.59, 21.767], [8.298, 3.334, 23.35], [8.05, 8.235, 18.296], [10.048, 2.187, 23.774], [3.047, 7.434, 23.773], [4.798, 1.863, 21.96], [10.048, 7.438, 23.774], [10.101, 3.375, 19.426], [9.819, 6.445, 16.504], [4.99, 8.254, 18.081], [8.296, 9.84, 21.762], [6.394, 0.99, 16.342], [9.951, 5.79, 20.086], [4.855, 3.069, 18.045], [3.115, 5.776, 20.04], [8.297, 7.114, 21.959], [2.872, 8.447, 19.625], [3.081, 3.216, 20.059], [9.899, 2.041, 17.878], [8.269, 3.01, 14.933], [6.408, 8.408, 20.102], [3.133, 1.864, 18.519], [6.547, 0.749, 22.25], [2.255, 3.773, 17.813], [6.571, 3.206, 19.928], [10.047, 9.878, 23.716], [1.299, 8.585, 23.346], [4.797, 9.836, 21.765], [1.299, 1.866, 21.959], [8.368, 9.767, 19.662], [9.839, 7.112, 18.438], [4.799, 4.588, 21.764], [6.549, 2.185, 23.776], [6.548, 9.876, 23.721], [4.798, 8.582, 23.348], [9.696, 5.04, 14.458], [8.298, 1.866, 21.958], [3.047, 0.749, 22.25], [3.208, 7.053, 18.211], [1.297, 7.115, 21.958], [4.676, 9.592, 19.639], [10.047, 6.0, 22.25], [4.799, 3.334, 23.348], [4.819, 7.276, 14.33], [6.639, 8.75, 15.607], [4.865, 5.843, 18.19], [3.866, 5.058, 12.363], [6.632, 0.468, 20.078], [10.187, 8.551, 19.819], [10.449, 3.086, 14.763], [3.092, 8.222, 14.195], [0.749, 6.218, 15.092], [5.486, 3.157, 13.255], [2.43, 7.189, 15.954], [4.812, 0.62, 18.387], [1.983, 6.616, 13.396], [7.074, 2.079, 13.715], [0.098, 9.185, 17.388], [8.996, 10.168, 14.907], [8.754, 8.697, 13.664], [0.115, 9.89, 15.742], [6.816, 6.028, 15.736], [9.533, 2.547, 9.924], [7.381, 7.338, 13.573], [10.119, 3.67, 16.686], [6.475, 7.209, 18.747], [3.433, 3.866, 16.032]]}, "structure_after_r2SCAN": {"cell_angstrom": [10.5, 10.5, 29.0], "elements": "O O Si O O O O O O Si Si Si Si O O Si O Si O O O Si Si O O Si O O Si O O O O Si O Si Si O O Si O O O O O O O O Si O O O Si O O O O Si Si Si Si O Si Si O O O O O Si O O Hf O O Hf O Hf Hf O O O Hf Hf O O Hf O Hf O Hf O O O Hf O Hf O O O O O Hf O O O O O O O O O O O O O O O O Hf O O Hf Hf O O O Hf O O Hf Hf O O O Hf O O Hf Hf O Hf Hf Hf O O O O O O Sn Sn Sn O O O O Sn O O Sn Ti O O O O Ti Sn", "tags": "110010010100100011101110111010101001111001101001011001010110000100111010212121212121211122222212111112212222111211112111111211222211222212212122111111111111111111111111", "positions_angstrom": [[0.257, 2.479, 12.826], [4.248, 8.578, 9.834], [0.344, 5.976, 6.15], [9.718, 9.804, 5.339], [4.548, 3.252, 10.688], [4.152, 6.838, 7.837], [7.251, 0.693, 5.223], [1.3, 4.622, 11.626], [0.529, 8.757, 7.458], [5.669, 10.343, 15.041], [0.458, 9.596, 8.83], [3.5, 6.407, 6.41], [2.322, 5.83, 11.971], [6.832, 5.11, 6.7], [0.654, 3.058, 7.882], [5.507, 4.121, 6.569], [7.148, 10.017, 9.701], [8.244, 9.022, 10.402], [8.073, 5.824, 8.969], [6.113, 8.684, 7.843], [1.632, 10.104, 14.684], [5.622, 3.837, 9.628], [7.462, 5.904, 10.422], [4.323, 5.068, 5.953], [0.835, 6.537, 17.957], [5.976, 7.391, 14.637], [-0.281, 8.366, 14.21], [5.189, 3.599, 8.077], [0.399, 2.116, 9.189], [5.562, 2.706, 5.697], [8.265, 4.711, 11.237], [8.28, 10.356, 7.426], [4.013, 10.136, 15.06], [6.818, 10.139, 8.11], [4.544, 0.043, 5.307], [2.67, 0.315, 15.763], [4.179, 3.57, 12.236], [2.326, 10.276, 17.224], [9.597, 9.055, 9.532], [5.759, 1.071, 5.86], [3.595, 9.379, 7.457], [2.499, 6.87, 10.762], [6.992, 2.991, 9.749], [9.48, 6.137, 7.08], [2.856, 2.685, 12.568], [8.721, 3.647, 7.43], [3.735, 7.748, 5.448], [1.671, 9.21, 9.839], [0.486, 8.895, 5.823], [1.472, 2.282, 10.389], [7.69, 7.49, 10.753], [1.92, 6.02, 6.628], [4.563, 8.34, 8.261], [7.957, 2.177, 12.069], [1.916, 9.595, 5.379], [5.925, 5.369, 10.197], [0.292, 7.362, 5.254], [2.845, 8.471, 10.667], [8.234, 3.097, 10.786], [8.717, 0.44, 5.955], [3.476, 9.358, 5.829], [0.119, 4.393, 5.672], [10.071, 3.192, 6.666], [1.432, 2.996, 11.846], [9.642, 1.796, 5.953], [0.574, 0.648, 8.454], [3.004, 9.099, 12.157], [2.698, 1.938, 15.86], [6.175, 0.176, 13.518], [8.234, 5.179, 7.567], [8.642, 9.68, 11.816], [5.866, 0.78, 7.456], [6.082, 6.336, 21.85], [7.578, 3.506, 17.411], [4.333, 7.45, 21.559], [4.335, 4.734, 19.24], [6.08, 4.963, 23.322], [7.798, 4.636, 19.267], [0.834, 3.673, 22.95], [7.769, 6.007, 17.815], [2.583, 4.964, 23.32], [7.902, 0.921, 17.74], [7.833, 8.923, 22.946], [6.152, 1.997, 17.878], [0.835, 10.178, 21.363], [0.748, 1.502, 18.174], [0.909, 4.879, 19.203], [9.503, 0.812, 19.719], [2.581, 6.336, 21.847], [2.582, 10.213, 23.322], [9.583, 1.09, 21.846], [9.582, 4.966, 23.322], [2.583, 2.523, 23.376], [6.083, 7.772, 23.374], [0.759, 10.133, 19.131], [0.834, 4.927, 21.366], [8.116, 5.038, 15.927], [6.05, 6.092, 19.692], [-0.202, 1.454, 15.696], [2.581, 0.735, 19.769], [1.582, 4.553, 14.737], [7.831, 4.928, 21.367], [7.833, 3.672, 22.949], [7.606, 8.493, 17.904], [9.583, 2.524, 23.374], [2.582, 7.772, 23.372], [4.333, 2.201, 21.559], [9.583, 7.775, 23.374], [9.644, 3.639, 19.113], [9.408, 6.684, 16.122], [4.532, 8.555, 17.746], [7.831, 10.177, 21.362], [6.019, 1.233, 15.805], [9.529, 6.061, 19.702], [4.355, 3.478, 17.305], [2.644, 6.075, 19.655], [7.832, 7.452, 21.558], [2.409, 8.76, 19.277], [2.744, 3.476, 19.665], [9.476, 2.243, 17.624], [8.05, 3.172, 14.716], [5.985, 8.741, 19.719], [2.653, 2.083, 18.209], [6.082, 1.087, 21.849], [1.759, 3.987, 17.51], [6.01, 3.508, 19.361], [9.582, 10.216, 23.315], [0.834, 8.923, 22.946], [4.332, 10.174, 21.365], [0.834, 2.204, 21.559], [7.894, 10.023, 19.296], [9.41, 7.388, 18.065], [4.334, 4.925, 21.364], [6.083, 2.522, 23.375], [6.083, 10.214, 23.321], [4.333, 8.92, 22.948], [9.571, 5.162, 14.148], [7.832, 2.203, 21.558], [2.582, 1.087, 21.85], [2.724, 7.375, 17.851], [0.832, 7.452, 21.557], [4.23, 9.927, 19.26], [9.582, 6.338, 21.85], [4.334, 3.672, 22.948], [4.446, 7.351, 14.177], [6.21, 8.851, 15.432], [4.296, 6.104, 17.71], [3.732, 5.134, 12.397], [6.188, 0.79, 19.647], [9.681, 8.82, 19.497], [10.166, 3.224, 14.533], [2.805, 8.418, 13.99], [0.441, 6.488, 14.816], [5.296, 3.236, 13.348], [2.064, 7.465, 15.734], [4.396, 0.999, 17.985], [1.726, 6.778, 13.197], [6.844, 2.047, 13.666], [-0.212, 9.338, 17.13], [8.584, 10.301, 14.796], [8.386, 8.85, 13.511], [-0.226, 10.08, 15.484], [6.44, 6.092, 15.472], [9.505, 2.514, 9.945], [7.041, 7.476, 13.401], [9.859, 3.879, 16.423], [6.033, 7.543, 18.364], [2.975, 3.968, 15.946]]}, "run_times": ["melt and quench of 2 cells with the learned potential PET-MAD, 64 runs (168 atoms): 2,033 to 5,583 s each on 4 vCPUs (AMD EPYC, Intel Xeon).", "r²SCAN relaxation, 127 runs (168 atoms): 109 to 1,089 s each on 16 vCPUs (AMD EPYC, Intel Xeon).", "HSE06 single point, 3 runs (168 atoms): 490 to 1,494 s each on 16 vCPUs (AMD EPYC, Intel Xeon)."]}